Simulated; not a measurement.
{"formula": "BaLa4Cr4TiO15", "space_group": "C2/c", "property": "orbital make-up of the electronic states", "method": {"name": "r²SCAN+U (U = 1 eV on Cr and 1.4 eV on Ti), with Löwdin's projections of the states", "program": "our DFT code", "known_error": "In our tests on eleven compounds of Cr to Ni, VASP's U, which acts on other orbitals than our DFT code's, gave the d states 1 to 9 points more of the valence edge, in one made the lowest empty state another band's, and moved the d states' centre up by up to 0.4 eV and the anion's p down by up to 0.6 in the five where those were compared, while another choice of orbitals often changes a share by 10 to 60% of itself."}, "notes": ["Our DFT code projects the states on free atoms' orbitals, made orthogonal by Löwdin's method, and our own script averages over energy, so counts and shares are approximate.", "A shell's centre is the mean energy of the middle 80% of its filled states, over all its element's atoms, and its marks are the means around their 10% and 90% points. Its count includes its share of the bonds, so a formally empty shell has one too.", "What a shell has below the lowest energy that is counted, as in the 2s bands of N, O and F, is left out, so its count can be short.", "Energies are from the valence-band top, and states are counted down to −12 eV, or −17 for Ba 5p. A shell may have gaps between its marks, so its centre is a mean and needn't be a level. Weight in a distant band can pull a mark far out, and the centre too.", "The U lowers the filled states of the shell that it acts on and raises the empty ones, so these figures depend on its size.", "The shares of the highest filled and the lowest empty state are means over any states that are degenerate with them. Those within 0.3 eV can differ, since a flatter band nearby can outweigh that state.", "The rest of the states lies in shells that aren't named, such as most elements' outer s, or in no orbital, as between the atoms. Most metals' empty p shells aren't projected on, so their neighbours' counts and shares take in part of that weight.", "The empty d shell of Ba is projected on for the shares, and not for the counts.", "The d shells of Ba and La are wide enough to take in part of the neighbours' states, so their weight in the filled states can be too high.", "The f shell of La is empty in the free atom, so its count is mixed in from other states, and its weight in the filled states depends much on the projection.", "These states are calculated without spin–orbit coupling, which would split Ba 5p.", "The remaining notes are on the crystal's structure and ground state.", "In our tests on oxides, the gap in r²SCAN with a U missed measured ones by 0.5 eV on average, and was about as often too wide as too narrow.", "r²SCAN+U can choose the wrong magnetic order, or give one to a crystal that really has none."], "structure": {"cell": {"a": 9.548, "b": 27.598, "c": 5.518, "beta": 124.76}, "sites": [["Ba", "4e", 0, 0.2497, 0.25], ["La", "4e", 0, 0.0502, 0.25], ["La", "4e", 0, 0.4494, 0.25], ["La", "4e", 0, 0.6481, 0.25], ["La", "4e", 0, 0.8509, 0.25], ["Cr", "8f", 0.2494, 0.4507, 0.9994], ["Cr", "8f", 0.2487, 0.1487, 0.4943], ["Ti", "4c", 0.25, 0.25, 0], ["O", "4e", 0, 0.1516, 0.25], ["O", "4e", 0, 0.3596, 0.25], ["O", "4e", 0, 0.5592, 0.25], ["O", "4e", 0, 0.7564, 0.25], ["O", "4e", 0, 0.9593, 0.25], ["O", "8f", 0.2277, 0.4916, 0.6858], ["O", "8f", 0.2307, 0.1069, 0.1882], ["O", "8f", 0.2324, 0.0915, 0.6934], ["O", "8f", 0.2366, 0.297, 0.7284], ["O", "8f", 0.2366, 0.3071, 0.2041]], "relaxed_in": "r²SCAN+U (U = 1 eV on Cr and 1.4 eV on Ti)", "starting_structure": "a calculated one from the Materials Project"}, "values": {"filled_shells": {"Ba 5p": {"electrons_per_atom": 5.8, "centre_eV": -11.1, "lower_mark_eV": -11.3, "upper_mark_eV": -8.6}, "La 5d": {"electrons_per_atom": 1.1, "centre_eV": -3.56, "lower_mark_eV": -5.1, "upper_mark_eV": -1.3}, "La 4f": {"electrons_per_atom": 0.2, "centre_eV": -2.59, "lower_mark_eV": -4.6, "upper_mark_eV": -0.9}, "Cr 3d": {"electrons_per_atom": 4.1, "centre_eV": -2.32, "lower_mark_eV": -4.8, "upper_mark_eV": -0.2}, "Ti 3d": {"electrons_per_atom": 1.9, "centre_eV": -4.26, "lower_mark_eV": -5.4, "upper_mark_eV": -2.3}, "O 2p": {"electrons_per_atom": 4.9, "centre_eV": -3.18, "lower_mark_eV": -5.0, "upper_mark_eV": -1.3}}, "shares_within_0.3_eV_of_the_valence_band_top_percent": {"Cr 3d": 58, "O 2p": 35, "La 5d": 3, "La 4f": 1, "the rest": 2}, "shares_within_0.3_eV_of_the_conduction_band_bottom_percent": {"Ti 3d": 77, "O 2p": 12, "Cr 3d": 4, "La 4f": 2, "La 5d": 2, "Ba 5d": 1, "the rest": 1}, "shares_of_the_highest_filled_state_percent": {"Cr 3d": 58, "O 2p": 36, "La 5d": 2, "La 4f": 1, "the rest": 2}, "shares_of_the_lowest_empty_state_percent": {"Ti 3d": 81, "O 2p": 10, "Cr 3d": 3, "La 5d": 2, "La 4f": 1, "the rest": 1}}, "ground_state": {"method": "r²SCAN+U", "program": "our DFT code", "energy_above_hull_meV_per_atom": 12, "magnetic_order": "antiferromagnetic"}, "notes_on_the_results": {"notes": ["The highest energy at which Ba 5p holds most of the states is −10.85 eV, and the next band begins 4.80 eV above that."]}, "run_times": {"this_property": ["Our DFT code, r²SCAN+U single point with density of states, 2 runs (100 atoms, 60 k-points, 210-point k-mesh for the density of states, spin-polarised): 29 to 39 min each on 32 vCPUs (Intel Xeon).", "Of these, the runs added for the analysis of the shells (methods run: r²SCAN+U) used 21 vCPU-hours.", "Of these, the runs added for the analysis of the band edges (methods run: r²SCAN+U) used 15 vCPU-hours.", "A calculation may also rest on runs that weren't added for it."]}}